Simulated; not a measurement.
{"material": "amorphous SiO₂/largely crystalline HfO₂ with an oxide layer of 50% Ca and 50% La", "family": "dipole layers between amorphous silica and largely crystalline hafnia", "design": {"dopant": "Ca", "codopant": "La", "share": 50}, "added_cations_1e14_per_cm2": {"Ca": 3.63, "La": 3.63}, "method": "Learned potentials made this structure. NEP89 quenched the two films, and PET-MAD relaxed them, and then, with every mass set to 25 u, melted the middle of the stack at 5000 K, held it at 3200 K for 4.5 ps, cooled it to 1400 K in 9 ps and then to 100 K, and relaxed it. r²SCAN at 500 eV (PAW, Γ point, dipole correction) then relaxed it for up to 12 steps, towards 0.12 eV/Å. Atoms tagged 0 stayed where the potentials put them, and those tagged 2 moved as one body. The undoped stacks' and crystalline oxides' values were calculated beforehand in the DFT code, with the same PAW files. A threshold shift is the vacuum step of a blank, which is the same stack with a layer of HfO₂, less this stack's.", "check_against_measurements": "This method missed its check: for six elements, differences between mean shifts were 0.32 V off, where 0.25 was allowed and predicting no change gives 0.44. That supports a large change's direction, and not its size. The other quantities are unchecked. No measured shift was compared for Ca.", "limits": "There is no silicon channel, gate metal or fixed charge, and the layer was put at the interface by hand. The potentials have no explicit long-range electrostatics. PET-MAD's energies favour large dipoles more than r²SCAN's do, so it probably exaggerates differences between layers. The slab's free faces can set its gap. The melt's height is fixed by an assumed volume for each oxide, which the added thickness mostly repeats.", "note": "This is one small glass. Its step scatters from glass to glass by 0.6 to 1.2 V, depending on the layer, so only the mean of many is a prediction. A state's shares are as the DFT code divides it among the atoms, and another division would give other shares.", "zero_of_the_shifts": "The blank only adds HfO₂ to HfO₂, which should shift nothing, yet its vacuum step lies 0.26 ± 0.05 V from that of the stack with no layer, for an unknown cause. So the zero of these shifts is unsure by about that much, and those from the blank were mostly more negative than the measured ones.", "threshold_shift_of_all_cells_V": {"mean": -0.722, "standard_error": 0.076, "cells": 127, "mean_from_the_stack_with_no_layer": -0.454}, "r2SCAN": {"vacuum_step_hafnia_less_silica_eV": -1.766, "slab_gap_eV": 3.74, "highest_filled_state_shares": {"O": 0.94, "Si": 0.04, "Hf": 0.0, "Ca": 0.02, "La": 0.0}, "lowest_empty_state_shares": {"O": 0.23, "Si": 0.01, "Hf": 0.08, "Ca": 0.01, "La": 0.68}, "threshold_shift_V": 0.595, "largest_force_left_eV_per_angstrom": 0.105, "dopants": {"Ca": {"effective_coordination_number": 3.9, "oxygen_bond_angstrom": 2.3, "share_of_its_oxygens_on_Si": 0.73, "share_of_its_oxygens_on_Hf": 0.6}, "La": {"effective_coordination_number": 4.61, "oxygen_bond_angstrom": 2.362, "share_of_its_oxygens_on_Si": 0.5, "share_of_its_oxygens_on_Hf": 0.61}}, "Si_O_Si_bridges": 39, "oxygens_on_one_Si": 18, "O_O_bonds": 0}, "structure_from_the_learned_potentials": {"cell_angstrom": [10.5, 10.5, 29.0], "elements": "O O O O O Si Si O O O O O O O Si O O Si O O O Si Si Si Si O O Si O O O Si O Si O O O O O O O Si O O O Si O Si O O Si Si O O Si O Si O O Si Si O O O Si O Si O O Si O Si Hf Hf Hf Hf Hf O O O O Hf O O Hf O Hf Hf Hf O O O O Hf O Hf O O O O O O O O O O O O O O O Hf Hf O Hf O Hf O O O Hf O Hf O O O O Hf O Hf O Hf Hf Hf O O O O O O O O O Hf O Ca Ca O O O Ca O O La O Ca O O La O La La", "tags": "111011110011111000011110100010110000011011011000010000010010110001100001212121212122212122111222111222212211211212212212111122111111212212212211111111111111111111", "positions_angstrom": [[3.622, 3.786, 11.968], [3.972, 8.557, 12.269], [2.309, 4.534, 9.921], [6.349, 4.383, 5.693], [6.846, 9.142, 8.934], [2.876, 3.159, 10.686], [0.72, 4.785, 13.83], [4.03, 6.159, 14.41], [3.03, 7.819, 6.046], [0.044, 4.913, 8.424], [10.427, 0.477, 9.631], [0.118, 3.538, 13.016], [9.141, 2.891, 9.74], [5.998, 6.066, 12.03], [4.008, 9.966, 11.493], [4.617, 9.996, 6.214], [5.6, 1.878, 5.7], [1.66, 4.864, 8.48], [2.139, 3.711, 7.448], [3.758, 2.225, 9.718], [7.231, 8.45, 11.456], [7.099, 6.808, 11.089], [2.441, 8.769, 9.373], [7.954, 4.515, 5.958], [5.92, 2.745, 15.17], [3.749, 8.804, 8.394], [10.024, 2.492, 7.379], [2.183, 3.877, 5.827], [6.27, 2.887, 10.058], [4.959, 3.397, 7.773], [3.673, 0.524, 12.684], [0.586, 2.09, 12.454], [3.728, 3.622, 5.397], [8.817, 10.15, 6.094], [9.662, 0.844, 5.362], [1.021, 2.878, 5.232], [1.15, 9.013, 8.392], [7.269, 2.65, 16.128], [6.574, 6.679, 9.518], [2.187, 6.271, 7.885], [1.366, 1.275, 13.597], [8.582, 1.58, 15.88], [5.723, 0.973, 8.172], [9.563, 8.496, 9.893], [2.835, 10.012, 10.37], [6.803, 7.678, 8.244], [1.872, 5.429, 5.418], [10.202, 9.527, 8.876], [5.679, 7.827, 7.075], [5.508, 10.322, 10.97], [5.149, 3.364, 6.145], [10.038, 2.383, 5.751], [9.385, 9.998, 7.595], [8.171, 4.303, 7.573], [5.798, 0.552, 6.59], [7.915, 0.484, 10.458], [9.48, 3.697, 8.321], [8.848, 3.365, 5.211], [9.674, 1.52, 11.909], [4.233, 8.568, 6.88], [6.91, 9.725, 10.42], [1.567, 2.33, 11.178], [7.244, 10.468, 6.21], [8.555, 5.945, 5.441], [9.135, 7.288, 6.16], [1.834, 4.106, 14.962], [5.246, 2.349, 8.991], [8.223, 7.359, 7.519], [0.26, 7.228, 6.338], [1.817, 6.752, 6.373], [8.934, 8.699, 5.359], [9.288, 1.334, 10.344], [0.876, 1.4, 23.352], [4.689, 4.765, 19.512], [3.471, 3.15, 22.268], [4.848, 8.643, 19.702], [8.719, 6.65, 22.244], [5.941, 0.062, 19.273], [2.354, 4.899, 21.972], [1.019, 8.782, 13.213], [7.599, 4.901, 21.96], [4.253, 10.15, 16.579], [4.841, 3.154, 23.741], [7.284, 10.145, 23.778], [6.136, 1.399, 23.364], [1.122, 8.902, 18.507], [3.472, 6.652, 22.265], [10.28, 4.852, 19.685], [8.717, 10.15, 22.243], [2.028, 3.148, 23.789], [3.357, 1.054, 17.914], [3.536, 10.12, 20.204], [6.576, 5.153, 19.073], [6.136, 4.9, 23.361], [10.086, 3.15, 23.719], [0.88, 4.898, 23.354], [10.073, 5.321, 14.827], [8.65, 0.81, 17.369], [5.091, 1.344, 15.125], [4.881, 1.406, 21.782], [4.881, 8.4, 21.781], [7.285, 6.65, 23.775], [2.026, 6.651, 23.781], [3.824, 8.591, 17.899], [7.6, 8.4, 21.957], [10.128, 1.404, 21.763], [5.448, 2.902, 18.778], [6.944, 6.334, 16.253], [10.129, 8.404, 21.764], [4.792, 3.799, 15.739], [8.229, 0.684, 14.649], [6.137, 8.398, 23.359], [10.042, 8.263, 19.615], [7.284, 3.151, 23.777], [0.88, 8.401, 23.352], [3.798, 6.804, 20.023], [3.469, 10.153, 22.264], [4.84, 10.153, 23.736], [2.093, 7.515, 10.356], [2.025, 10.151, 23.785], [2.365, 9.912, 13.929], [8.955, 6.544, 20.05], [7.534, 9.748, 18.207], [6.257, 9.84, 16.616], [10.087, 6.651, 23.719], [4.84, 6.652, 23.741], [3.473, 3.215, 20.186], [7.628, 6.514, 17.987], [8.854, 9.891, 19.922], [3.346, 5.198, 15.889], [3.83, 5.55, 17.858], [2.364, 7.136, 18.332], [8.717, 3.151, 22.244], [4.354, 1.436, 19.618], [2.353, 1.403, 21.969], [10.128, 4.899, 21.766], [9.03, 3.33, 20.154], [2.355, 8.404, 21.971], [4.879, 4.905, 21.782], [6.533, 8.009, 18.898], [10.084, 10.156, 23.718], [7.6, 1.4, 21.966], [8.892, 8.202, 17.882], [0.14, 4.424, 16.573], [9.91, 2.549, 16.098], [7.324, 3.791, 11.617], [6.303, 10.08, 14.219], [0.871, 3.764, 18.349], [8.469, 6.022, 11.417], [9.158, 5.021, 17.836], [3.443, 2.485, 13.734], [0.992, 6.54, 19.629], [2.09, 10.424, 15.925], [1.075, 0.662, 17.713], [1.596, 6.092, 16.765], [6.236, 5.648, 14.32], [6.354, 3.364, 13.748], [1.376, 5.828, 12.829], [3.539, 6.315, 11.92], [4.115, 9.262, 14.869], [10.467, 7.492, 11.685], [7.618, 2.968, 18.532]]}, "structure_after_r2SCAN": {"cell_angstrom": [10.5, 10.5, 29.0], "elements": "O O O O O Si Si O O O O O O O Si O O Si O O O Si Si Si Si O O Si O O O Si O Si O O O O O O O Si O O O Si O Si O O Si Si O O Si O Si O O Si Si O O O Si O Si O O Si O Si Hf Hf Hf Hf Hf O O O O Hf O O Hf O Hf Hf Hf O O O O Hf O Hf O O O O O O O O O O O O O O O Hf Hf O Hf O Hf O O O Hf O Hf O O O O Hf O Hf O Hf Hf Hf O O O O O O O O O Hf O Ca Ca O O O Ca O O La O Ca O O La O La La", "tags": "111011110011111000011110100010110000011011011000010000010010110001100001212121212122212122111222111222212211211212212212111122111111212212212211111111111111111111", "positions_angstrom": [[3.729, 3.93, 11.936], [3.87, 8.792, 12.308], [2.324, 4.574, 9.915], [6.349, 4.383, 5.693], [6.876, 9.161, 8.899], [2.934, 3.249, 10.705], [0.679, 4.835, 13.824], [3.961, 6.446, 14.422], [3.03, 7.819, 6.046], [0.044, 4.913, 8.424], [10.44, 0.495, 9.606], [0.095, 3.496, 13.161], [9.179, 2.921, 9.754], [5.938, 6.273, 12.055], [3.999, 10.143, 11.416], [4.617, 9.996, 6.214], [5.6, 1.878, 5.7], [1.66, 4.864, 8.48], [2.139, 3.711, 7.448], [3.782, 2.268, 9.75], [7.213, 8.58, 11.444], [7.079, 6.95, 11.118], [2.442, 8.83, 9.366], [7.954, 4.515, 5.958], [5.921, 3.096, 15.146], [3.749, 8.804, 8.394], [10.024, 2.492, 7.379], [2.183, 3.877, 5.827], [6.301, 2.897, 10.037], [4.959, 3.397, 7.773], [3.715, 0.743, 12.573], [0.611, 2.105, 12.502], [3.728, 3.622, 5.397], [8.817, 10.15, 6.094], [9.662, 0.844, 5.362], [1.021, 2.878, 5.232], [1.15, 9.013, 8.392], [7.293, 3.036, 16.08], [6.577, 6.722, 9.55], [2.187, 6.271, 7.885], [1.406, 1.26, 13.61], [8.611, 1.975, 15.946], [5.723, 0.973, 8.172], [9.569, 8.522, 9.921], [2.812, 10.119, 10.309], [6.803, 7.678, 8.244], [1.872, 5.429, 5.418], [10.202, 9.527, 8.876], [5.679, 7.827, 7.075], [5.48, 10.393, 10.825], [5.149, 3.364, 6.145], [10.038, 2.383, 5.751], [9.385, 9.998, 7.595], [8.171, 4.303, 7.573], [5.798, 0.552, 6.59], [7.93, 0.544, 10.436], [9.48, 3.697, 8.321], [8.848, 3.365, 5.211], [9.747, 1.498, 11.897], [4.233, 8.568, 6.88], [6.908, 9.808, 10.356], [1.64, 2.454, 11.291], [7.244, 10.468, 6.21], [8.555, 5.945, 5.441], [9.135, 7.288, 6.16], [1.824, 4.326, 15.0], [5.259, 2.357, 8.989], [8.223, 7.359, 7.519], [0.26, 7.228, 6.338], [1.817, 6.752, 6.373], [8.934, 8.699, 5.359], [9.321, 1.364, 10.338], [0.744, 1.874, 23.34], [4.592, 5.218, 19.521], [3.338, 3.624, 22.255], [4.733, 9.106, 19.691], [8.587, 7.124, 22.232], [5.802, 0.511, 19.266], [2.222, 5.372, 21.96], [1.167, 8.744, 13.29], [7.467, 5.375, 21.948], [4.284, 10.504, 16.54], [4.709, 3.628, 23.729], [7.151, 10.618, 23.765], [6.003, 1.872, 23.352], [1.05, 9.315, 18.446], [3.339, 7.126, 22.253], [10.176, 5.316, 19.685], [8.585, 10.624, 22.231], [1.896, 3.621, 23.776], [3.32, 1.484, 17.815], [3.404, 10.583, 20.185], [6.463, 5.639, 19.038], [6.004, 5.374, 23.349], [9.953, 3.623, 23.707], [0.748, 5.371, 23.342], [10.038, 5.515, 14.739], [8.599, 1.264, 17.459], [5.12, 1.682, 15.112], [4.748, 1.88, 21.77], [4.749, 8.874, 21.768], [7.152, 7.124, 23.763], [1.894, 7.124, 23.769], [3.772, 8.982, 17.88], [7.468, 8.873, 21.944], [9.996, 1.877, 21.75], [5.366, 3.367, 18.837], [6.919, 6.829, 16.228], [9.996, 8.878, 21.752], [4.839, 4.165, 15.765], [8.376, 1.004, 14.743], [6.005, 8.871, 23.347], [9.98, 8.721, 19.609], [7.152, 3.625, 23.765], [0.748, 8.875, 23.34], [3.674, 7.258, 20.003], [3.337, 10.627, 22.252], [4.708, 10.627, 23.724], [2.111, 7.602, 10.383], [1.893, 10.624, 23.773], [2.539, 9.951, 13.832], [8.859, 7.024, 20.036], [7.47, 10.213, 18.296], [6.299, 10.25, 16.646], [9.954, 7.125, 23.706], [4.708, 7.125, 23.728], [3.348, 3.669, 20.17], [7.546, 7.003, 17.986], [8.764, 10.337, 19.97], [3.299, 5.477, 15.889], [3.737, 5.934, 17.847], [2.287, 7.541, 18.283], [8.585, 3.625, 22.232], [4.215, 1.89, 19.578], [2.22, 1.876, 21.957], [9.996, 5.372, 21.754], [8.902, 3.811, 20.136], [2.223, 8.878, 21.959], [4.746, 5.378, 21.769], [6.445, 8.477, 18.929], [9.952, 10.63, 23.706], [7.467, 1.873, 21.954], [8.823, 8.681, 17.898], [0.086, 4.874, 16.6], [9.951, 2.915, 16.176], [7.197, 3.975, 11.597], [6.486, 10.357, 14.35], [0.803, 4.261, 18.381], [8.423, 6.15, 11.498], [9.086, 5.504, 17.814], [3.421, 2.626, 13.687], [0.896, 7.0, 19.588], [2.24, 10.573, 15.83], [1.062, 0.981, 17.438], [1.538, 6.468, 16.704], [6.207, 5.99, 14.348], [6.351, 3.69, 13.724], [1.33, 5.78, 12.722], [3.502, 6.456, 11.949], [4.344, 9.555, 14.848], [10.454, 7.562, 11.752], [7.516, 3.469, 18.486]]}, "run_times": ["melt and quench of 2 cells with the learned potential PET-MAD, 64 runs (162 atoms): 2,109 to 5,651 s each on 4 vCPUs (AMD EPYC, Intel Xeon).", "r²SCAN relaxation, 128 runs (162 atoms): 99 to 1,797 s each on 16 vCPUs (AMD EPYC, Intel Xeon).", "HSE06 single point, 4 runs (162 atoms): 420 to 709 s each on 16 vCPUs (AMD EPYC)."]}